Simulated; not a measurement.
{"formula": "C12H13N2O8V", "space_group": "P-1", "property": "electric field gradients and quadrupole couplings", "method": {"name": "r²SCAN+rVV10", "program": "dft", "known_error": "In our tests on 74 crystals, 83 quadrupole couplings of various elements lay typically 10% from the measured ones, and within 25% four times in five, though small ones can be far off."}, "notes": ["The gradients are for atoms at rest. Vzz is the tensor's principal value of largest size. A coupling is the size of eQVzz/h, for the isotope's tabulated quadrupole moment Q (Stone, IAEA, INDC(NDS)-0833, 2021). A site's number counts its element's sites in the structure's order.", "Our tests had no ²H, and no ¹⁴N in a molecule. Where water or a CH₃, NH₃ or NH₄ group turns, a measured coupling is an average, and can be far smaller.", "The remaining notes are on the crystal's structure and ground state.", "In a crystal of molecules, the gap in r²SCAN+rVV10 was typically 35 to 45% narrower than by G₀W₀ in our tests."], "caution": "Some of these results are doubtful; see the notes after them.", "structure": {"cell": {"a": 6.547, "b": 8.048, "c": 13.607, "alpha": 103.74, "beta": 97.57, "gamma": 96.06}, "sites": [["N", "2i", 0.2079, 0.3808, 0.3766], ["N", "2i", 0.2758, 0.4704, 0.9108], ["H", "2i", 0.0917, 0.0677, 0.8799], ["H", "2i", 0.1493, 0.9504, 0.295], ["H", "2i", 0.2046, -0.015, 0.4843], ["H", "2i", 0.2048, 0.4477, 0.0509], ["H", "2i", 0.2555, 0.2805, 0.6023], ["H", "2i", 0.2527, 0.3337, 0.8858], ["H", "2i", 0.2461, 0.0756, 0.8024], ["H", "2i", 0.2339, 0.7689, 0.1208], ["H", "2i", 0.3181, 0.9585, 0.0061], ["H", "2i", 0.353, 0.5, 0.7731], ["H", "2i", 0.3353, 0.8849, 0.6602], ["H", "2i", 0.39, 0.8244, 0.8314], ["H", "2i", 0.4299, 0.0842, 0.6864], ["V", "2i", 0.2109, 0.5983, 0.3168], ["C", "2i", 0.1568, 0.2375, 0.2034], ["C", "2i", 0.1763, 0.0774, 0.3478], ["C", "2i", 0.1792, 0.2251, 0.3121], ["C", "2i", 0.2049, 0.0975, 0.4534], ["C", "2i", 0.2347, 0.262, 0.5201], ["C", "2i", 0.2361, 0.4026, 0.4777], ["C", "2i", 0.2433, 0.5383, 0.0064], ["C", "2i", 0.2598, 0.7151, 0.0434], ["C", "2i", 0.2723, 0.5913, 0.5313], ["C", "2i", 0.3108, 0.8198, 0.9799], ["C", "2i", 0.3295, 0.5679, 0.8484], ["C", "2i", 0.3491, 0.7455, 0.8821], ["O", "2i", 0.0034, 0.6805, 0.2903], ["O", "2i", 0.1298, 0.1108, 0.13], ["O", "2i", 0.1708, 0.3969, 0.1969], ["O", "2i", 0.2233, 0.1284, 0.8729], ["O", "2i", 0.2604, 0.6886, 0.4679], ["O", "2i", 0.3119, 0.6449, 0.6251], ["O", "2i", 0.3075, 1.0028, 0.6854], ["O", "2i", 0.4114, 0.71, 0.2918]], "relaxed_in": "r²SCAN+rVV10", "starting_structure": "a measured one from the Crystallography Open Database"}, "values": {"sites": {"N1": {"Vzz_1e21_V_per_m2": -5.98, "asymmetry": 0.2, "isotope": "14N", "quadrupole_coupling_size_MHz": 2.95, "highest_NQR_line_MHz": 2.36}, "N2": {"Vzz_1e21_V_per_m2": 2.18, "asymmetry": 0.96, "isotope": "14N", "quadrupole_coupling_size_MHz": 1.08, "highest_NQR_line_MHz": 1.07}, "H1": {"Vzz_1e21_V_per_m2": 3.84, "asymmetry": 0.1, "isotope": "2H", "quadrupole_coupling_size_MHz": 0.266, "highest_NQR_line_MHz": 0.206}, "H2": {"Vzz_1e21_V_per_m2": 2.77, "asymmetry": 0.05, "isotope": "2H", "quadrupole_coupling_size_MHz": 0.191, "highest_NQR_line_MHz": 0.146}, "H3": {"Vzz_1e21_V_per_m2": 2.72, "asymmetry": 0.02, "isotope": "2H", "quadrupole_coupling_size_MHz": 0.188, "highest_NQR_line_MHz": 0.142}, "H4": {"Vzz_1e21_V_per_m2": 2.63, "asymmetry": 0.07, "isotope": "2H", "quadrupole_coupling_size_MHz": 0.182, "highest_NQR_line_MHz": 0.14}, "H5": {"Vzz_1e21_V_per_m2": 2.79, "asymmetry": 0.06, "isotope": "2H", "quadrupole_coupling_size_MHz": 0.193, "highest_NQR_line_MHz": 0.147}, "H6": {"Vzz_1e21_V_per_m2": 1.85, "asymmetry": 0.2, "isotope": "2H", "quadrupole_coupling_size_MHz": 0.128, "highest_NQR_line_MHz": 0.102}, "H7": {"Vzz_1e21_V_per_m2": 2.98, "asymmetry": 0.16, "isotope": "2H", "quadrupole_coupling_size_MHz": 0.206, "highest_NQR_line_MHz": 0.162}, "H8": {"Vzz_1e21_V_per_m2": 2.85, "asymmetry": 0.06, "isotope": "2H", "quadrupole_coupling_size_MHz": 0.197, "highest_NQR_line_MHz": 0.151}, "H9": {"Vzz_1e21_V_per_m2": 2.79, "asymmetry": 0.01, "isotope": "2H", "quadrupole_coupling_size_MHz": 0.192, "highest_NQR_line_MHz": 0.145}, "H10": {"Vzz_1e21_V_per_m2": 2.78, "asymmetry": 0.08, "isotope": "2H", "quadrupole_coupling_size_MHz": 0.192, "highest_NQR_line_MHz": 0.148}, "H11": {"Vzz_1e21_V_per_m2": 3.67, "asymmetry": 0.11, "isotope": "2H", "quadrupole_coupling_size_MHz": 0.253, "highest_NQR_line_MHz": 0.197}, "H12": {"Vzz_1e21_V_per_m2": 2.86, "asymmetry": 0.05, "isotope": "2H", "quadrupole_coupling_size_MHz": 0.197, "highest_NQR_line_MHz": 0.15}, "H13": {"Vzz_1e21_V_per_m2": 3.64, "asymmetry": 0.11, "isotope": "2H", "quadrupole_coupling_size_MHz": 0.252, "highest_NQR_line_MHz": 0.196}, "V": {"Vzz_1e21_V_per_m2": 6.1, "asymmetry": 0.18, "Vzz_axis": "at 90° to its shortest bond (to O)", "isotope": "51V", "quadrupole_coupling_size_MHz": 7.67, "highest_NQR_line_MHz": 1.64}, "C1": {"Vzz_1e21_V_per_m2": 3.35, "asymmetry": 0.62}, "C2": {"Vzz_1e21_V_per_m2": 3.91, "asymmetry": 0.22}, "C3": {"Vzz_1e21_V_per_m2": 2.38, "asymmetry": 0.96}, "C4": {"Vzz_1e21_V_per_m2": 4.26, "asymmetry": 0.17}, "C5": {"Vzz_1e21_V_per_m2": 4.0, "asymmetry": 0.29}, "C6": {"Vzz_1e21_V_per_m2": -2.26, "asymmetry": 0.99}, "C7": {"Vzz_1e21_V_per_m2": -3.45, "asymmetry": 0.85}, "C8": {"Vzz_1e21_V_per_m2": 3.09, "asymmetry": 0.13}, "C9": {"Vzz_1e21_V_per_m2": 3.35, "asymmetry": 0.56}, "C10": {"Vzz_1e21_V_per_m2": 4.7, "asymmetry": 0.11}, "C11": {"Vzz_1e21_V_per_m2": -3.64, "asymmetry": 0.85}, "C12": {"Vzz_1e21_V_per_m2": 3.06, "asymmetry": 0.1}, "O1": {"Vzz_1e21_V_per_m2": 4.04, "asymmetry": 0.92, "isotope": "17O", "quadrupole_coupling_size_MHz": 2.5, "highest_NQR_line_MHz": 0.67}, "O2": {"Vzz_1e21_V_per_m2": -14.4, "asymmetry": 0.12, "isotope": "17O", "quadrupole_coupling_size_MHz": 8.94, "highest_NQR_line_MHz": 2.67}, "O3": {"Vzz_1e21_V_per_m2": 11.1, "asymmetry": 0.56, "isotope": "17O", "quadrupole_coupling_size_MHz": 6.86, "highest_NQR_line_MHz": 1.95}, "O4": {"Vzz_1e21_V_per_m2": -13.0, "asymmetry": 0.84, "isotope": "17O", "quadrupole_coupling_size_MHz": 8.07, "highest_NQR_line_MHz": 2.19}, "O5": {"Vzz_1e21_V_per_m2": 11.1, "asymmetry": 0.58, "isotope": "17O", "quadrupole_coupling_size_MHz": 6.87, "highest_NQR_line_MHz": 1.95}, "O6": {"Vzz_1e21_V_per_m2": -13.7, "asymmetry": 0.19, "isotope": "17O", "quadrupole_coupling_size_MHz": 8.45, "highest_NQR_line_MHz": 2.52}, "O7": {"Vzz_1e21_V_per_m2": -13.3, "asymmetry": 0.87, "isotope": "17O", "quadrupole_coupling_size_MHz": 8.25, "highest_NQR_line_MHz": 2.23}, "O8": {"Vzz_1e21_V_per_m2": 4.08, "asymmetry": 0.98, "isotope": "17O", "quadrupole_coupling_size_MHz": 2.53, "highest_NQR_line_MHz": 0.671}}}, "ground_state": {"method": "r²SCAN+rVV10", "program": "dft", "energy_above_hull_meV_per_atom": 180, "magnetic_order": "none"}, "notes_on_the_results": {"notes": ["By Löwdin's projections, V's d orbitals hold 3.31 electrons, and dxy + dx²−y² − (dxz + dyz)/2 − dz² is +0.27, with z along the axis of Vzz. These counts move charge from anions to cations, so they compare only between sites with like neighbours, and to about 0.03 electron. A positive imbalance makes Vzz more positive, but uneven p orbitals, which aren't counted, often outweigh it.", "Where the asymmetry is near 1, Vzz's sign and axis say little.", "The remaining notes are on the crystal's structure and ground state.", "Its volume ends 5% smaller than in the measured structure from which it began. The calculation leaves out thermal and zero-point expansion."]}, "run_times": {"this_property": ["r²SCAN+rVV10 single point with electric field gradients (72 atoms, 72 k-points): 64 s on 16 vCPUs (Intel Xeon).", "r²SCAN+rVV10 single point (72 atoms, 72 k-points): 1.9 min on 16 vCPUs (Intel Xeon).", "Together these used 47 vCPU-minutes."]}}